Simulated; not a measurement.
{"material": "amorphous SiO₂/largely crystalline HfO₂ with an oxide layer of 50% V and 50% Y", "family": "dipole layers between amorphous silica and largely crystalline hafnia", "design": {"dopant": "V", "codopant": "Y", "share": 50}, "added_cations_1e14_per_cm2": {"V": 3.63, "Y": 3.63}, "method": "Learned potentials made this structure. NEP89 quenched the two films, and PET-MAD relaxed them, and then, with every mass set to 25 u, melted the middle of the stack at 5000 K, held it at 3200 K for 4.5 ps, cooled it to 1400 K in 9 ps and then to 100 K, and relaxed it. r²SCAN at 500 eV (PAW, Γ point, dipole correction) then relaxed it for up to 12 steps, towards 0.12 eV/Å. Atoms tagged 0 stayed where the potentials put them, and those tagged 2 moved as one body. The undoped stacks' and crystalline oxides' values were calculated beforehand in the DFT code, with the same PAW files. A threshold shift is the vacuum step of a blank, which is the same stack with a layer of HfO₂, less this stack's.", "check_against_measurements": "This method missed its check: for six elements, differences between mean shifts were 0.32 V off, where 0.25 was allowed and predicting no change gives 0.44. That supports a large change's direction, and not its size. The other quantities are unchecked. No measured shift was compared for V. Measured with Y alone, in other stacks: −0.14 V for 0.1 nm of its oxide, and −0.22 V for 0.7 nm (Zheng et al., IEEE Transactions on Electron Devices, 2022).", "limits": "There is no silicon channel, gate metal or fixed charge, and the layer was put at the interface by hand. The potentials have no explicit long-range electrostatics. PET-MAD's energies favour large dipoles more than r²SCAN's do, so it probably exaggerates differences between layers. The slab's free faces can set its gap. The melt's height is fixed by an assumed volume for each oxide, which the added thickness mostly repeats.", "note": "This is one small glass. Its step scatters from glass to glass by 0.6 to 1.2 V, depending on the layer, so only the mean of many is a prediction. A state's shares are as the DFT code divides it among the atoms, and another division would give other shares.", "zero_of_the_shifts": "The blank only adds HfO₂ to HfO₂, which should shift nothing, yet its vacuum step lies 0.26 ± 0.05 V from that of the stack with no layer, for an unknown cause. So the zero of these shifts is unsure by about that much, and those from the blank were mostly more negative than the measured ones. This layer's mean shift is negative from the blank and positive from the stack with no layer, so the calculation doesn't show which way it moves a threshold.", "threshold_shift_of_all_cells_V": {"mean": -0.261, "standard_error": 0.068, "cells": 127, "mean_from_the_stack_with_no_layer": 0.007}, "r2SCAN": {"vacuum_step_hafnia_less_silica_eV": -1.563, "slab_gap_eV": 2.432, "highest_filled_state_shares": {"Si": 0.02, "O": 0.94, "Hf": 0.02, "V": 0.01, "Y": 0.01}, "lowest_empty_state_shares": {"Si": 0.01, "O": 0.28, "Hf": 0.02, "V": 0.69, "Y": 0.01}, "threshold_shift_V": -0.529, "largest_force_left_eV_per_angstrom": 0.076, "dopants": {"V": {"effective_coordination_number": 3.75, "oxygen_bond_angstrom": 1.714, "share_of_its_oxygens_on_Si": 0.07, "share_of_its_oxygens_on_Hf": 0.53}, "Y": {"effective_coordination_number": 6.15, "oxygen_bond_angstrom": 2.273, "share_of_its_oxygens_on_Si": 0.08, "share_of_its_oxygens_on_Hf": 0.72}}, "Si_O_Si_bridges": 47, "oxygens_on_one_Si": 3, "O_O_bonds": 0}, "structure_from_the_learned_potentials": {"cell_angstrom": [10.5, 10.5, 30.0], "elements": "Si O Si Si Si O O O O Si O O Si O O O O O Si O O Si O O Si Si O Si O Si O O O O Si O O Si O Si O O O Si Si O Si Si Si O Si O O O Si O O O O O O O O Si O O O O O Si O O O Hf Hf Hf Hf Hf Hf O Hf O Hf O O O O O Hf Hf O O O O Hf O O O Hf O O O O O Hf O O O O Hf Hf Hf Hf O O O O O O O O Hf O Hf O O O Hf O O O O Hf O O O O Hf O Hf O O Hf O O V Y O O Y O V O O O O V O V O O O Y O O O O Y", "tags": "111101100011101111100011001001100010010001111001001111000110010000110111121221211111212122211222211112121211212212112211112112211122112222221222111111111111111111111111", "positions_angstrom": [[9.55, 8.669, 12.163], [8.822, 10.153, 12.274], [6.33, 7.902, 11.927], [2.362, 7.404, 9.725], [8.864, 7.868, 6.552], [10.253, 1.914, 11.944], [1.712, 6.409, 10.873], [5.533, 2.681, 6.89], [7.373, 4.471, 6.25], [2.384, 2.802, 9.105], [3.03, 0.002, 12.43], [9.252, 3.885, 10.509], [4.982, 5.094, 11.919], [10.433, 10.126, 8.781], [4.984, 10.324, 10.634], [8.709, 1.102, 10.003], [9.267, 8.061, 10.61], [3.307, 1.748, 9.901], [8.053, 7.515, 9.664], [9.747, 3.645, 5.601], [7.304, 3.575, 8.694], [9.928, 2.061, 5.981], [5.55, 6.541, 12.416], [9.942, 7.841, 13.544], [4.35, 5.27, 9.01], [6.373, 3.944, 7.4], [0.626, 9.258, 11.918], [0.784, 9.171, 7.769], [3.167, 4.187, 8.891], [1.881, 5.501, 12.26], [0.897, 4.241, 12.08], [6.188, 0.344, 5.871], [8.029, 0.079, 7.716], [1.421, 7.861, 8.454], [0.107, 3.258, 11.125], [2.064, 2.247, 7.642], [4.922, 0.519, 8.224], [6.156, 2.369, 11.98], [10.311, 8.581, 6.632], [8.949, 4.845, 6.383], [3.718, 6.763, 9.089], [2.805, 8.122, 13.164], [7.74, 7.917, 12.662], [8.514, 4.527, 9.245], [4.78, 1.116, 9.711], [1.906, 10.106, 7.085], [2.13, 1.106, 6.509], [8.885, 1.111, 11.624], [5.07, 1.144, 6.724], [5.334, 5.141, 7.741], [4.625, 10.45, 12.19], [2.782, 8.721, 10.562], [5.776, 2.213, 10.394], [7.925, 5.914, 9.8], [7.746, 10.481, 6.111], [3.649, 1.097, 5.925], [9.071, 6.394, 5.877], [5.21, 5.018, 10.335], [5.825, 3.857, 12.538], [9.815, 1.931, 7.61], [0.899, 1.515, 5.51], [5.273, 9.001, 12.687], [9.45, 4.824, 7.94], [9.256, 0.728, 8.549], [8.181, 7.773, 8.037], [7.981, 8.925, 5.671], [3.428, 4.98, 12.282], [7.692, 2.018, 12.236], [8.751, 1.072, 5.394], [2.193, 9.157, 12.014], [6.626, 8.053, 10.336], [0.998, 2.927, 9.842], [0.236, 3.561, 18.873], [7.036, 9.154, 24.177], [5.147, 7.706, 19.392], [8.786, 6.57, 23.078], [5.283, 1.318, 23.076], [3.5, 4.884, 20.502], [5.283, 6.567, 23.079], [0.096, 6.337, 19.014], [7.136, 4.975, 20.549], [8.011, 8.219, 16.625], [5.107, 2.342, 18.83], [1.747, 8.991, 20.525], [1.782, 10.449, 24.547], [5.196, 1.11, 20.891], [0.038, 5.161, 22.599], [3.904, 6.566, 14.967], [0.035, 9.157, 24.178], [1.783, 6.568, 23.083], [0.031, 10.41, 22.594], [6.027, 8.099, 14.957], [3.594, 8.993, 18.701], [3.532, 10.406, 22.592], [0.034, 3.904, 24.18], [7.035, 2.431, 22.788], [1.782, 2.755, 24.604], [9.844, 6.388, 15.843], [1.732, 7.493, 19.033], [5.208, 9.104, 20.814], [8.746, 6.287, 20.934], [8.785, 8.006, 24.605], [3.626, 9.193, 15.424], [5.283, 10.447, 24.549], [7.005, 10.324, 20.414], [0.035, 7.687, 22.788], [8.132, 3.528, 17.219], [5.288, 7.177, 17.333], [8.782, 10.447, 24.552], [3.488, 10.207, 20.547], [8.785, 1.319, 23.078], [3.534, 9.154, 24.176], [10.496, 10.127, 20.51], [1.784, 8.008, 24.606], [5.4, 3.858, 20.26], [0.218, 8.931, 18.418], [7.036, 10.404, 22.592], [3.533, 7.68, 22.79], [6.789, 8.724, 18.877], [0.287, 0.924, 19.017], [7.312, 5.832, 18.64], [3.688, 0.069, 17.105], [0.034, 2.438, 22.785], [1.749, 2.392, 19.397], [9.392, 0.606, 16.914], [7.035, 7.681, 22.789], [8.781, 5.196, 24.55], [0.856, 7.246, 15.157], [8.776, 1.016, 20.906], [1.827, 1.057, 21.009], [5.284, 2.755, 24.602], [3.53, 5.154, 22.596], [10.484, 4.92, 20.43], [5.343, 6.337, 20.907], [7.032, 5.155, 22.594], [3.533, 2.432, 22.789], [5.282, 5.196, 24.552], [3.533, 3.903, 24.18], [8.786, 2.755, 24.605], [1.781, 1.32, 23.074], [8.661, 3.771, 20.354], [5.284, 8.006, 24.603], [7.034, 3.902, 24.178], [1.784, 5.198, 24.559], [1.833, 6.292, 20.875], [6.315, 8.463, 16.654], [8.952, 2.153, 18.767], [5.276, 1.272, 12.83], [1.982, 6.928, 16.958], [8.169, 7.054, 14.667], [1.5, 6.011, 13.724], [0.282, 10.246, 17.075], [1.796, 3.759, 20.878], [4.575, 1.753, 16.954], [3.436, 1.046, 19.007], [0.447, 9.196, 15.757], [4.184, 8.061, 14.333], [5.503, 4.117, 17.523], [7.055, 4.765, 17.161], [5.712, 9.987, 16.83], [6.999, 5.425, 15.633], [6.858, 1.274, 18.945], [3.714, 5.558, 16.992], [8.795, 9.091, 20.369], [1.78, 0.667, 16.877], [3.251, 3.679, 18.751], [3.534, 6.322, 19.032], [8.803, 7.612, 18.756]]}, "structure_after_r2SCAN": {"cell_angstrom": [10.5, 10.5, 30.0], "elements": "Si O Si Si Si O O O O Si O O Si O O O O O Si O O Si O O Si Si O Si O Si O O O O Si O O Si O Si O O O Si Si O Si Si Si O Si O O O Si O O O O O O O O Si O O O O O Si O O O Hf Hf Hf Hf Hf Hf O Hf O Hf O O O O O Hf Hf O O O O Hf O O O Hf O O O O O Hf O O O O Hf Hf Hf Hf O O O O O O O O Hf O Hf O O O Hf O O O O Hf O O O O Hf O Hf O O Hf O O V Y O O Y O V O O O O V O V O O O Y O O O O Y", "tags": "111101100011101111100011001001100010010001111001001111000110010000110111121221211111212122211222211112121211212212112211112112211122112222221222111111111111111111111111", "positions_angstrom": [[9.491, 8.661, 12.134], [8.782, 10.152, 12.261], [6.283, 7.891, 11.889], [2.356, 7.4, 9.713], [8.864, 7.868, 6.552], [10.241, 1.901, 11.934], [1.706, 6.398, 10.854], [5.533, 2.681, 6.89], [7.373, 4.471, 6.25], [2.384, 2.802, 9.105], [2.989, -0.028, 12.447], [9.243, 3.878, 10.502], [4.964, 5.069, 11.907], [10.433, 10.126, 8.781], [4.933, 10.312, 10.623], [8.696, 1.106, 9.998], [9.233, 8.07, 10.58], [3.301, 1.749, 9.908], [8.024, 7.507, 9.648], [9.747, 3.645, 5.601], [7.304, 3.575, 8.694], [9.928, 2.061, 5.981], [5.529, 6.521, 12.4], [9.891, 7.785, 13.48], [4.35, 5.27, 9.01], [6.373, 3.944, 7.4], [0.576, 9.262, 11.916], [0.784, 9.171, 7.769], [3.167, 4.187, 8.891], [1.865, 5.484, 12.239], [0.876, 4.23, 12.063], [6.188, 0.344, 5.871], [8.029, 0.079, 7.716], [1.421, 7.861, 8.454], [0.095, 3.242, 11.111], [2.064, 2.247, 7.642], [4.922, 0.519, 8.224], [6.137, 2.342, 11.983], [10.311, 8.581, 6.632], [8.949, 4.845, 6.383], [3.718, 6.763, 9.089], [2.744, 8.048, 13.066], [7.696, 7.939, 12.613], [8.509, 4.527, 9.24], [4.768, 1.109, 9.707], [1.906, 10.106, 7.085], [2.13, 1.106, 6.509], [8.865, 1.109, 11.619], [5.07, 1.144, 6.724], [5.334, 5.141, 7.741], [4.577, 10.43, 12.176], [2.734, 8.741, 10.53], [5.776, 2.187, 10.395], [7.916, 5.908, 9.807], [7.746, 10.481, 6.111], [3.649, 1.097, 5.925], [9.071, 6.394, 5.877], [5.213, 5.006, 10.329], [5.789, 3.827, 12.535], [9.815, 1.931, 7.61], [0.899, 1.515, 5.51], [5.214, 8.971, 12.643], [9.45, 4.824, 7.94], [9.256, 0.728, 8.549], [8.181, 7.773, 8.037], [7.981, 8.925, 5.671], [3.408, 4.948, 12.257], [7.676, 2.014, 12.24], [8.751, 1.072, 5.394], [2.141, 9.146, 11.986], [6.583, 8.033, 10.3], [0.992, 2.923, 9.833], [0.069, 3.531, 18.744], [6.876, 9.156, 24.032], [4.977, 7.705, 19.27], [8.626, 6.572, 22.933], [5.124, 1.32, 22.93], [3.348, 4.868, 20.365], [5.124, 6.569, 22.934], [-0.048, 6.303, 18.888], [6.981, 4.954, 20.408], [7.898, 8.182, 16.553], [4.966, 2.318, 18.693], [1.598, 8.979, 20.411], [1.623, 10.451, 24.401], [5.038, 1.111, 20.746], [-0.121, 5.163, 22.454], [3.838, 6.519, 14.886], [-0.125, 9.159, 24.032], [1.624, 6.57, 22.937], [-0.128, 10.412, 22.448], [5.929, 8.08, 14.876], [3.429, 8.973, 18.572], [3.373, 10.408, 22.446], [-0.125, 3.906, 24.034], [6.876, 2.433, 22.642], [1.622, 2.757, 24.458], [9.728, 6.31, 15.757], [1.586, 7.47, 18.911], [5.04, 9.099, 20.693], [8.587, 6.274, 20.786], [8.626, 8.008, 24.46], [3.507, 9.151, 15.317], [5.124, 10.449, 24.403], [6.859, 10.303, 20.279], [-0.124, 7.689, 22.642], [7.999, 3.479, 17.059], [5.167, 7.138, 17.229], [8.623, 10.449, 24.407], [3.326, 10.199, 20.408], [8.626, 1.321, 22.932], [3.375, 9.156, 24.031], [10.351, 10.114, 20.367], [1.625, 8.01, 24.461], [5.242, 3.851, 20.117], [0.07, 8.91, 18.316], [6.877, 10.406, 22.447], [3.374, 7.682, 22.645], [6.643, 8.692, 18.776], [0.15, 0.895, 18.856], [7.193, 5.779, 18.494], [3.545, 0.052, 16.965], [-0.126, 2.44, 22.64], [1.598, 2.383, 19.251], [9.236, 0.568, 16.78], [6.876, 7.683, 22.643], [8.622, 5.198, 24.404], [0.738, 7.19, 15.092], [8.63, 1.008, 20.748], [1.665, 1.056, 20.862], [5.125, 2.757, 24.457], [3.371, 5.156, 22.451], [10.317, 4.89, 20.292], [5.193, 6.331, 20.771], [6.872, 5.157, 22.449], [3.374, 2.434, 22.643], [5.123, 5.198, 24.406], [3.374, 3.905, 24.034], [8.626, 2.757, 24.46], [1.622, 1.322, 22.929], [8.496, 3.746, 20.213], [5.125, 8.008, 24.457], [6.875, 3.904, 24.032], [1.625, 5.2, 24.413], [1.685, 6.282, 20.737], [6.199, 8.43, 16.579], [8.797, 2.115, 18.614], [5.252, 1.238, 12.817], [1.864, 6.885, 16.864], [8.078, 7.017, 14.596], [1.474, 5.96, 13.711], [0.132, 10.219, 16.96], [1.641, 3.745, 20.738], [4.437, 1.728, 16.813], [3.294, 1.034, 18.867], [0.292, 9.132, 15.676], [4.106, 8.011, 14.254], [5.373, 4.076, 17.399], [6.922, 4.719, 17.025], [5.574, 9.947, 16.773], [6.855, 5.416, 15.515], [6.707, 1.242, 18.814], [3.583, 5.497, 16.876], [8.649, 9.082, 20.252], [1.631, 0.625, 16.735], [3.099, 3.664, 18.609], [3.391, 6.302, 18.909], [8.66, 7.577, 18.66]]}, "run_times": ["melt and quench of 2 cells with the learned potential PET-MAD, 64 runs (168 atoms): 2,280 to 5,525 s each on 4 vCPUs (AMD EPYC, Intel Xeon).", "r²SCAN relaxation, 128 runs (168 atoms): 89 to 735 s each on 16 vCPUs (AMD EPYC, Intel Xeon).", "HSE06 single point, 4 runs (168 atoms): 454 to 712 s each on 16 vCPUs (AMD EPYC)."]}